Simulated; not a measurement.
{"stack_from_the_bottom_up": "Ru(0001) | 12 atomic planes of O-terminated RuO2(100) | Ru(0001)", "subject": "The electrical resistance and the adhesion of a thin crystalline layer between two conductors, as at the floor of a via in a chip's wiring.", "series": ["Films of O-terminated RuO2(100) between two crystals of Ru(0001) (what changes is the film's thickness)"], "method": {"structure": "Plane-wave PAW r²SCAN in our DFT code, at 0 K, with a smooth cutoff centred on 540 eV and no spin–orbit coupling. The slab has 180 atoms and 74 Å², with vacuum beyond it and a dipole correction. Its crystals share one plane lattice, at which each bulk was relaxed along the normal. Each lead's outer planes keep that bulk's spacing, and the upper ones move as one block. The rest was relaxed with 10 k-points in the plane and 0.2 eV of Gaussian smearing, with spin. The candidate forms were ranked without spin, and only the lowest few were tried with it.", "search": "The learned potentials PET-MAD-XS and PET-MAD proposed forms, in 945 relaxations and short anneals. Those varied each crystal's translation and twin, and the number of each lead's atoms at its face (by whole formula units), which come from or go to its bulk. The first, independent searches ended 0.00 and 0.03 J/m² over PET-MAD's lowest, and others went on from their forms, so a lower one may well exist. r²SCAN relaxed 6 forms, and the lowest that kept both leads' crystals whole is given. The faces, their terminations and orientation, and the repeat were chosen, and not searched. The interfaces were kept sharp, so mixing and reaction weren't tried.", "resistance": "Landauer transmission at zero bias between two semi-infinite perfect crystals, from plane-wave PAW DFT in our DFT code, in r²SCAN, PBEsol and LDA, all on one structure. The junction's potential comes from a slab of 312 atoms, with about 15 Å or more of each crystal, k-points that span 38 Å or more, a Gaussian smearing of 0.1 eV and no search for lower electronic states. Each crystal's potential comes from a bulk run of its own. The plane waves fade out smoothly around 540 eV in r²SCAN, 510 eV in PBEsol and 540 eV in LDA. The conductance per area, G, is averaged over the electrons' energies at 300 K, with the atoms at rest, and is summed over 62 inequivalent k-points in r²SCAN, on a fixed mesh of 20×6. With G₁ and G₂ the perfect crystals' ballistic conductances, the specific resistance is 1/G − (1/G₁ + 1/G₂)/2, a formula that takes the arriving electrons' directions to be randomised. G is both spins' sum, as if they mixed freely in the crystals. 1 fΩ m² is 10⁻¹⁵ Ω m².", "adhesion": "The work of adhesion parts two materials. A bare lead is left with a perfect, pure face, for which any atoms come from or go to its bulk, and a film stays on its other side. The stack has the same layers from both ends, so only its upper side was parted. Each half keeps the stack's plane lattice, and was shaken and relaxed by r²SCAN, with no search for reconstructions. The energies are single points with 24 k-points and 0.15 eV of smearing, extrapolated to none, each with a search for lower electronic states, which tries other magnetic orders in r²SCAN only. PBEsol and RPBE use r²SCAN's structures, scaled evenly to their own mean volume of the two leads."}, "checks_and_errors": {"resistance": "This method missed its lab check. On sharp joins of 27 pairs of elemental metals, the main method differed from the resistances measured in cold, mostly sputtered multilayers by a factor of 1.8 on average, with 16 too high, and several off by over threefold. A magnet counted by a quarter of the sum of its two spins' resistances. Without the 4 pairs that mix most in those samples the mean factor was 1.6. Where two pairs' measurements differ by over 75%, it ordered them rightly 83% of the time. Through a layer of h-BN it was many orders of magnitude under the one measurement, whose transferred sheet may not have been in clean contact. We found no usable measurement for a conducting liner, a residue or a compound's join. As a second code, SIESTA with TBtrans repeated 88 of our smaller junctions in PBEsol, on the same structures and by the same formula. Of those, 53 had a liner or residue, and 81 were drawn at random. It gave no result on 2 more. It hadn't finished 2 more. Our DFT code's whole resistance differed from SIESTA's by a median 1.9%, and by at most 17%.", "adhesion": "Works of adhesion missed our lab check, on 12 similar pairs, nearly all with Cu. Clean cells at 0 K differed from the measurements, most of which were made hot, by 99% of their size on average (10 too high).", "our_tests_of_these_stacks": "In 12 stacks, longer leads with refined k-points moved the resistance by under 4%, but by 9% through graphene. In eight, denser k-points moved the work by under 1%. Relaxing 4 Å more of each lead moved the work by up to 3%, and the resistance by up to 4% in six joins and by 5, 9 and 21% through three crystalline films. In 11 such stacks drawn at random, a search of twice the effort from another seed found a form over 0.01 J/m² lower once, by 0.08 J/m². The match matters more: Mo(001) | TiN(001) | Mo(001) had about three times the resistance and twice the adhesion with Mo[100] along TiN[110], atom for atom, as with their cube axes aligned, at 8:9 cells.", "limits": "The film has no vacancies or grain boundaries, and its atoms are at rest, so it lacks a real film's own resistivity, and its resistance needn't rise with its thickness. A real liner is often amorphous, off its formula or oxidised. A small repeat has no widely spaced misfit dislocations, and fixes the crystals' orientation and strain."}, "layers_in_r²SCAN": {"lower Ru": {"crystal": "hcp", "surface_cells": 12, "principal_strains_in_the_plane_percent": [-1.4, -1.5], "strain_along_the_normal_percent": 0.8}, "RuO2": {"crystal": "rutile", "surface_cells": 5, "principal_strains_in_the_plane_percent": [3.0, 3.0], "height_from_its_lowest_atom_to_its_highest_A": 8.71, "mean_and_largest_distance_of_an_atom_from_its_crystal's_site_A": [0.15, 2.55], "least_angle_between_its_closest_rows_of_metal_atoms_and_those_of_the_crystal_below_deg": 0}, "upper Ru": {"crystal": "hcp", "surface_cells": 12, "principal_strains_in_the_plane_percent": [-1.4, -1.5], "strain_along_the_normal_percent": 0.8, "least_angle_between_its_closest_rows_of_metal_atoms_and_those_of_the_crystal_below_deg": 0}, "atoms_added_to_the_lower_and_the_upper_lead's_perfect_face": [0, 0]}, "resistance": {"by_method": {"r²SCAN": {"specific_resistance_fOhm_m2": 3.69, "conductance_per_fOhm_m2": 0.234, "perfect_crystal's_ballistic_conductance_per_fOhm_m2": 1.71, "percent_of_channels_reflected": 86.3, "specific_resistance_by_spin_fOhm_m2": {"up": 8.16, "down": 6.72}, "change_in_the_resistance_on_every_other_k_point_percent": -0.4}, "PBEsol": {"specific_resistance_fOhm_m2": 2.7, "conductance_per_fOhm_m2": 0.3042, "perfect_crystal's_ballistic_conductance_per_fOhm_m2": 1.7, "percent_of_channels_reflected": 82.1, "specific_resistance_by_spin_fOhm_m2": {"up": 5.4, "down": 5.4}, "change_in_the_resistance_on_every_other_k_point_percent": -0.1}, "LDA": {"specific_resistance_fOhm_m2": 2.7, "conductance_per_fOhm_m2": 0.3048, "perfect_crystal's_ballistic_conductance_per_fOhm_m2": 1.71, "percent_of_channels_reflected": 82.2, "specific_resistance_by_spin_fOhm_m2": {"up": 5.39, "down": 5.39}, "change_in_the_resistance_on_every_other_k_point_percent": 0.0}}, "range_across_methods_as_percent_of_their_mean": 32.9, "what_it_adds_to_a_via_of_10_by_10_nm_in_r²SCAN_ohm": 36.9, "spin": "r²SCAN's resistance is with spin, and with moments of up to 0.8 μB at or near the film. Without spin the same structure has 2.72 fΩ m² (26% less). PBEsol and LDA lost those moments, which may be an artefact of r²SCAN, so the value without spin is the one to compare across methods.", "r²SCAN_without_spin": {"specific_resistance_fOhm_m2": 2.72, "conductance_per_fOhm_m2": 0.3026, "perfect_crystal's_ballistic_conductance_per_fOhm_m2": 1.71, "percent_of_channels_reflected": 82.3, "change_in_the_resistance_on_every_other_k_point_percent": -0.1}}, "adhesion": {"RuO2 | upper Ru": {"work_of_adhesion_J_m2": {"r²SCAN": 2.38, "PBEsol": 2.51, "RPBE": 1.53}, "work_functions_of_the_parted_faces_in_r²SCAN_eV": {"lower half": 5.87, "upper half": 5.02}}}, "other_low_forms": [{"r²SCAN_energy_over_the_given_form_J_m2": 0.011, "r²SCAN_specific_resistance_fOhm_m2": 3.88}], "bonds_and_charges_in_r²SCAN": {"lower Ru | RuO2": {"spacing_of_the_two_first_layers_A": 1.57, "their_ranges_of_heights_A": [0.14, 0.23], "pairs_of_the_two_materials": {"Ru-O": {"shortest_A": 1.99, "within_2.53_A": {"per_nm2": 14.9, "mean_A": 2.1}}, "Ru-Ru": {"shortest_A": 2.51, "within_3.48_A": {"per_nm2": 21.7, "mean_A": 3.03}}}, "atoms_at_the_interface": {"lower Ru": {"Ru": {"atoms": 12, "mean_bader_charge_e": 0.19, "mean_hirshfeld_moment_muB": 0.01}}, "RuO2": {"O": {"atoms": 5, "mean_bader_charge_e": -0.98, "mean_hirshfeld_moment_muB": 0.0}}}}, "RuO2 | upper Ru": {"spacing_of_the_two_first_layers_A": 1.52, "their_ranges_of_heights_A": [0.46, 0.18], "pairs_of_the_two_materials": {"O-Ru": {"shortest_A": 1.99, "within_2.53_A": {"per_nm2": 16.3, "mean_A": 2.1}}, "Ru-Ru": {"shortest_A": 2.46, "within_3.48_A": {"per_nm2": 20.3, "mean_A": 3.02}}}, "atoms_at_the_interface": {"RuO2": {"O": {"atoms": 5, "mean_bader_charge_e": -0.97, "mean_hirshfeld_moment_muB": 0.0}}, "upper Ru": {"Ru": {"atoms": 12, "mean_bader_charge_e": 0.2, "mean_hirshfeld_moment_muB": -0.01}}}}, "the leads' deeper relaxed planes": {"lower Ru": {"Ru": {"atoms": 24, "mean_bader_charge_e": 0.01, "mean_hirshfeld_moment_muB": 0.0}}, "upper Ru": {"Ru": {"atoms": 24, "mean_bader_charge_e": 0.01, "mean_hirshfeld_moment_muB": 0.0}}}, "net_bader_charge_e_per_nm2": {"lower Ru": 3.5, "RuO2": -7.2, "upper Ru": 3.7}}, "notes": ["The RuO2 is partly rebuilt, with its atoms 0.1 Å from its crystal's sites on average, and up to 2.5 Å.", "In PBEsol and LDA: some or all of the moments that the run started with faded.", "The largest moment between the leads is 0.8 μB in r²SCAN, 0.0 μB in PBEsol and 0.0 μB in LDA.", "r²SCAN found moments of up to 0.7 μB in the stack and 1.3 μB in the lower half, counting the slab's far faces.", "RPBE found moments of up to 0.6 μB in the lower half, counting the slab's far faces."], "structure": {"about": "The relaxed slab. Its first 24 atoms and its next 24 are perfect crystal, which the lower and the upper lead continue.", "cell_A": [[4.6161, 0.0, 0.0], [0.0, 15.9942, 0.0], [0.0, 0.0, 42.0]], "atoms_A": [["Ru", 0.0, 0.0, 8.648], ["Ru", 2.308, 1.333, 8.648], ["Ru", 0.0, 2.666, 8.648], ["Ru", 2.308, 3.999, 8.648], ["Ru", 0.0, 5.331, 8.648], ["Ru", 2.308, 6.664, 8.648], ["Ru", 0.0, 7.997, 8.648], ["Ru", 2.308, 9.33, 8.648], ["Ru", 0.0, 10.663, 8.648], ["Ru", 2.308, 11.996, 8.648], ["Ru", 0.0, 13.329, 8.648], ["Ru", 2.308, 14.661, 8.648], ["Ru", 3.847, 14.661, 6.5], ["Ru", 1.539, 0.0, 6.5], ["Ru", 3.847, 1.333, 6.5], ["Ru", 1.539, 2.666, 6.5], ["Ru", 3.847, 3.999, 6.5], ["Ru", 1.539, 5.331, 6.5], ["Ru", 3.847, 6.664, 6.5], ["Ru", 1.539, 7.997, 6.5], ["Ru", 3.847, 9.33, 6.5], ["Ru", 1.539, 10.663, 6.5], ["Ru", 3.847, 11.996, 6.5], ["Ru", 1.539, 13.329, 6.5], ["Ru", 2.273, 3.3, 32.755], ["Ru", 4.581, 1.968, 32.755], ["Ru", 2.273, 0.635, 32.755], ["Ru", 4.581, 15.296, 32.755], ["Ru", 2.273, 13.963, 32.755], ["Ru", 4.581, 12.63, 32.755], ["Ru", 2.273, 11.298, 32.755], ["Ru", 4.581, 9.965, 32.755], ["Ru", 2.273, 8.632, 32.755], ["Ru", 4.581, 7.299, 32.755], ["Ru", 2.273, 5.966, 32.755], ["Ru", 4.581, 4.633, 32.755], ["Ru", 1.503, 1.968, 34.903], ["Ru", 3.811, 0.635, 34.903], ["Ru", 1.503, 15.296, 34.903], ["Ru", 3.811, 13.963, 34.903], ["Ru", 1.503, 12.63, 34.903], ["Ru", 3.811, 11.298, 34.903], ["Ru", 1.503, 9.965, 34.903], ["Ru", 3.811, 8.632, 34.903], ["Ru", 1.503, 7.299, 34.903], ["Ru", 3.811, 5.966, 34.903], ["Ru", 1.503, 4.633, 34.903], ["Ru", 3.811, 3.3, 34.903], ["Ru", 3.846, 14.672, 15.111], ["Ru", 1.555, 15.973, 15.068], ["Ru", 3.788, 1.334, 15.018], ["Ru", 1.57, 2.665, 15.026], ["Ru", 3.788, 3.985, 15.015], ["Ru", 1.557, 5.349, 15.069], ["Ru", 3.846, 6.645, 15.109], ["Ru", 1.603, 8.029, 15.042], ["Ru", 3.871, 9.323, 15.146], ["Ru", 1.643, 10.66, 15.007], ["Ru", 3.868, 11.998, 15.151], ["Ru", 1.602, 13.292, 15.042], ["Ru", 0.008, 0.01, 12.916], ["Ru", 2.31, 1.323, 12.945], ["Ru", 0.015, 2.663, 12.882], ["Ru", 2.31, 4.008, 12.944], ["Ru", 0.009, 5.316, 12.915], ["Ru", 2.311, 6.665, 12.978], ["Ru", 0.002, 7.978, 12.956], ["Ru", 2.307, 9.328, 12.964], ["Ru", 4.609, 10.661, 12.975], ["Ru", 2.307, 11.995, 12.965], ["Ru", 0.001, 13.343, 12.955], ["Ru", 2.31, 14.658, 12.979], ["Ru", 3.835, 14.661, 10.807], ["Ru", 1.54, -0.003, 10.763], ["Ru", 3.83, 1.33, 10.79], ["Ru", 1.538, 2.666, 10.761], ["Ru", 3.83, 4.0, 10.79], ["Ru", 1.54, 5.335, 10.762], ["Ru", 3.835, 6.663, 10.805], ["Ru", 1.545, 7.994, 10.781], ["Ru", 3.844, 9.325, 10.822], ["Ru", 1.546, 10.663, 10.786], ["Ru", 3.843, 11.997, 10.822], ["Ru", 1.546, 13.332, 10.781], ["O", 0.3, 5.888, 16.672], ["O", 0.13, 2.654, 16.458], ["O", 0.303, 15.419, 16.676], ["O", 0.494, 12.293, 16.683], ["O", 0.49, 9.017, 16.682], ["Ru", 3.862, 4.314, 17.5], ["Ru", 3.862, 0.993, 17.503], ["Ru", 3.948, 13.777, 17.508], ["Ru", 4.0, 10.655, 17.489], ["Ru", 3.951, 7.53, 17.508], ["O", 2.998, 5.901, 18.247], ["O", 2.949, 2.654, 18.215], ["O", 2.994, 15.402, 18.25], ["O", 3.031, 12.213, 18.258], ["O", 3.034, 9.096, 18.255], ["O", 0.729, 4.255, 18.743], ["O", 0.725, 1.058, 18.748], ["O", 0.732, 13.84, 18.821], ["O", 0.741, 10.652, 18.842], ["O", 0.739, 7.465, 18.816], ["Ru", 1.601, 5.858, 19.607], ["Ru", 1.585, 2.656, 19.585], ["Ru", 1.59, 15.447, 19.615], ["Ru", 1.613, 12.243, 19.647], ["Ru", 1.619, 9.062, 19.646], ["O", 2.469, 4.243, 20.44], ["O", 2.465, 1.063, 20.453], ["O", 2.474, 13.855, 20.487], ["O", 2.498, 10.654, 20.504], ["O", 2.489, 7.45, 20.469], ["O", 0.17, 5.854, 20.91], ["O", 0.155, 2.658, 20.902], ["O", 0.154, 15.444, 20.917], ["O", 0.173, 12.25, 20.945], ["O", 0.188, 9.051, 20.945], ["Ru", 3.901, 4.256, 21.752], ["Ru", 3.899, 1.046, 21.768], ["Ru", 3.905, 13.852, 21.776], ["Ru", 3.929, 10.657, 21.81], ["Ru", 3.919, 7.444, 21.767], ["O", 3.033, 5.847, 22.567], ["O", 3.035, 2.651, 22.581], ["O", 3.048, 15.445, 22.639], ["O", 3.076, 12.269, 22.685], ["O", 3.05, 9.047, 22.602], ["O", 0.695, 4.3, 23.13], ["O", 0.673, 1.091, 23.092], ["O", 0.717, 13.806, 23.106], ["O", 0.692, 10.616, 23.181], ["O", 0.717, 7.431, 23.159], ["Ru", 1.661, 5.866, 23.914], ["Ru", 1.592, 2.707, 23.85], ["Ru", 1.571, 15.414, 23.855], ["Ru", 1.604, 12.258, 23.934], ["Ru", 1.643, 8.997, 23.915], ["O", 2.698, 4.198, 24.701], ["O", 2.472, 1.101, 24.739], ["O", 4.592, 15.295, 25.165], ["O", 2.619, 10.638, 24.726], ["O", 2.799, 7.47, 24.739], ["Ru", 1.515, 9.965, 26.285], ["Ru", 3.8, 11.288, 26.343], ["Ru", 1.523, 12.616, 26.367], ["Ru", 3.736, 13.873, 26.312], ["Ru", 1.507, 15.269, 26.435], ["Ru", 3.753, 0.708, 26.324], ["Ru", 1.508, 1.993, 26.317], ["Ru", 3.838, 3.341, 26.356], ["Ru", 1.517, 4.639, 26.259], ["Ru", 3.908, 5.98, 26.388], ["Ru", 1.513, 7.306, 26.256], ["Ru", 3.883, 8.604, 26.37], ["Ru", 2.287, 11.309, 28.496], ["Ru", 4.578, 12.629, 28.438], ["Ru", 2.294, 13.961, 28.474], ["Ru", 4.567, 15.292, 28.51], ["Ru", 2.29, 0.627, 28.489], ["Ru", 4.584, 1.97, 28.411], ["Ru", 2.274, 3.286, 28.471], ["Ru", 4.579, 4.636, 28.431], ["Ru", 2.264, 5.962, 28.428], ["Ru", 4.578, 7.301, 28.439], ["Ru", 2.271, 8.648, 28.444], ["Ru", 4.583, 9.967, 28.419], ["Ru", 1.495, 9.966, 30.597], ["Ru", 3.82, 11.3, 30.626], ["Ru", 1.495, 12.631, 30.622], ["Ru", 3.806, 13.96, 30.63], ["Ru", 1.49, 15.296, 30.645], ["Ru", 3.809, 0.64, 30.633], ["Ru", 1.493, 1.97, 30.613], ["Ru", 3.818, 3.296, 30.628], ["Ru", 1.498, 4.63, 30.585], ["Ru", 3.819, 5.965, 30.615], ["Ru", 1.501, 7.301, 30.579], ["Ru", 3.82, 8.638, 30.619]]}, "run_times": ["r²SCAN relaxation of a bulk crystal, in our DFT code (2 atoms): 13 s on 8 vCPUs (AMD EPYC).", "r²SCAN relaxation of a bulk crystal, in our DFT code (6 atoms): 18 s on 16 vCPUs (AMD EPYC).", "r²SCAN relaxation of the bulk crystals on their common plane lattice, in our DFT code (6 atoms): 39 s on 16 vCPUs (AMD EPYC).", "search for the stack's forms with the learned potentials PET-MAD-XS and PET-MAD, 4 runs (180 atoms): 658 to 1,495 s each on 16 vCPUs (AMD EPYC, Intel Xeon).", "r²SCAN relaxation of the stack, in our DFT code, 8 runs (166 to 180 atoms): 21 to 77 s each on one H200.", "r²SCAN single point of a strained bulk crystal, in our DFT code (2 atoms): 41 s on 16 vCPUs (AMD EPYC).", "r²SCAN single point, in our DFT code, 6 runs (60 to 180 atoms): 39 to 531 s each on one H200.", "r²SCAN relaxation of one of the parted halves, in our DFT code, 3 runs (60 to 120 atoms): 9 to 63 s each on one H200.", "r²SCAN single point, in our DFT code (120 atoms): 3,058 s on 32 vCPUs (AMD EPYC).", "PBEsol relaxation of a bulk crystal, in our DFT code (2 atoms): 8 s on 16 vCPUs (AMD EPYC).", "PBEsol single point, in our DFT code (120 atoms): 76 s on one H100.", "RPBE relaxation of a bulk crystal, in our DFT code (2 atoms): 6 s on 16 vCPUs (AMD EPYC).", "RPBE single point, in our DFT code (120 atoms): 56 s on one H100.", "PBEsol single point, in our DFT code, 2 runs (60 to 180 atoms): 19 to 45 s each on one H200.", "RPBE single point, in our DFT code, 2 runs (60 to 180 atoms): 20 to 51 s each on one H200.", "r²SCAN transmission in our DFT code, 2 runs (312 atoms): 424 to 619 s each on one H200.", "PBEsol transmission in our DFT code (312 atoms): 345 s on one H200.", "LDA transmission in our DFT code (312 atoms): 338 s on one H200.", "r²SCAN transmission in our DFT code (312 atoms): 185 s on one H100."]}